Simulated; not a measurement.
{"formula": "GdAgO2", "space_group": "P6_3/mmc", "property": "a calculation that gave no result", "of": {"calculation": "magnetocrystalline anisotropy", "settings": {"functional": "r2SCAN", "self-consistent": true}}, "method": {"name": "magnetocrystalline anisotropy, for the crystal as relaxed in r²SCAN", "program": "dft"}, "notes": ["The remaining notes are on the crystal's structure and ground state.", "The gap in r²SCAN is typically 20 to 30% too narrow, by our tests.", "r²SCAN can choose the wrong magnetic order, or give one to a crystal that really has none."], "structure": {"cell": {"a": 3.58, "c": 12.41}, "sites": [["Ag", "2c", "1/3", "2/3", 0.25], ["Gd", "2a", 0, 0, 0], ["O", "4f", "1/3", "2/3", 0.0845]], "relaxed_in": "r²SCAN", "starting_structure": "a calculated one from the Open Quantum Materials Database"}, "ground_state": {"method": "r²SCAN", "program": "dft", "energy_above_hull_meV_per_atom": 4, "magnetic_order": "antiferromagnetic"}, "notes_on_the_results": {"notes": ["The anisotropy is not settled, since the spins' response to spin–orbit coupling comes out unstable. An unstable response may be the method's fault, or the calculated collinear order may be no minimum."]}, "run_times": {"this_calculation": ["r²SCAN single point with force-theorem magnetic anisotropy, stopped by an error, 3 runs (16 atoms, 32 k-points, spin-polarised): 52 s to 2.1 min each on 16 vCPUs (Intel Xeon), summing to 4.0 min."]}}